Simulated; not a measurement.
{"formula": "SrAc2H4S2", "space_group": "I4/mmm", "property": "band gap", "method": {"name": "HSE06, without phonons or spin–orbit coupling, but for the values that name the coupling", "program": "dft", "known_error": "In our tests on 150 semiconductors to which it gave 1 to 4 eV, HSE06 missed the measured gap by 0.3 eV on average, and was up to about 1 eV too narrow in ionic ones."}, "notes": ["HSE06's band edges were sought on its k-mesh, at points where the ground state's bands lie at or near their edges, and where its own levels pointed to a narrower gap. So a place that symmetry doesn't fix is usually taken from those bands, and is only rough.", "The change that spin–orbit coupling makes to the gap is from HSE06 made self-consistent with it.", "Coordinates of k are in the reciprocal axes of the conventional cell."], "values": {"band_gap_eV": 2.24, "gap_type": "indirect", "valence_top_at": "Γ", "conduction_bottom_at": "zone-boundary point k = (0.5, 0.5, 0)", "least_direct_gap_eV": 2.86, "least_direct_gap_at": "near k = (0, 0, 0.28)", "band_gap_with_spin_orbit_eV": 2.23, "least_direct_gap_with_spin_orbit_eV": 2.84}, "structure": {"cell": {"a": 4.202, "c": 19.559}, "sites": [["Sr", "2a", 0, 0, 0], ["Ac", "4e", 0, 0, 0.3465], ["H", "8g", 0, 0.5, 0.0714], ["S", "4e", 0, 0, 0.1904]], "relaxed_in": "r²SCAN", "starting_structure": "a calculated one, made by putting other elements into a structure from the Materials Project or the Crystallography Open Database and relaxing it with the learned potential PET-OMat"}, "ground_state": {"method": "r²SCAN", "program": "dft", "energy_above_hull_meV_per_atom": 50, "band_gap_eV": 1.72, "band_gap_with_spin_orbit_eV": 1.71, "magnetic_order": "none"}, "run_times": {"this_property": ["HSE06 single point with band energies, 2 runs (9 atoms, bands at 2 k-points): 30 s (25 k-points) and 7.8 min (64 k-points) on 16 vCPUs (AMD EPYC).", "HSE06+SOC single point with band energies (9 atoms, 25 k-points, bands at 2 k-points): 2.5 min on 32 vCPUs (Intel Xeon).", "Together these used 3.6 vCPU-hours."]}}